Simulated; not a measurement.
{"formula": "Bi12SiO20", "space_group": "I23", "property": "relaxed structure and ground state", "method": {"name": "B3LYP", "program": "dft", "in_general": "The crystal is relaxed with density functional theory in a plane-wave PAW code, using B3LYP, a hybrid functional that was fitted to molecules, with a fifth of exact exchange, with spin. DFT starts from a learned potential's guess (PET-MAD or PET-OMat) where that lies near the starting structure, and from the starting structure too where the guess goes far. A few collinear magnetic orders are tried wherever a moment survives, and the relaxation keeps the starting symmetry unless such an order lowers it. All this is at 0 K, for perfectly ordered crystals, without zero-point energy, spin–orbit coupling, a Hubbard U or long-range dispersion forces. Here r²SCAN relaxes each crystal first and searches its magnetic orders. B3LYP then relaxes it again on a coarser k-mesh, and its energy is corrected to the usual mesh by the change that r²SCAN shows between the two. In HSE06, where we tested it, that leaves an error of about 2 meV per atom in an insulator, and up to 20 in a metal. Where both functionals give a crystal no moments and a gap of over 0.15 eV, and r²SCAN shows that the coarser mesh displaces its structure, that is corrected in the same way.", "caveats": ["Spin–orbit coupling, which is left out, may narrow this gap. In our tests on 266 insulators with bismuth, pooled over methods from PBE and r²SCAN to hybrids and G₀W₀, it took 0.45 eV off the gap in the median, and up to 1.7."]}, "structure": {"cell": {"a": 10.346}, "sites": [["Bi", "24f", 0.0182, 0.1778, 0.3164], ["Si", "2a", 0, 0, 0], ["O", "8c", 0.1949, 0.1949, 0.1949], ["O", "8c", 0.4075, 0.4075, 0.4075], ["O", "24f", 0.015, 0.3662, 0.7425]], "relaxed_in": "B3LYP", "starting_structure": "a measured one from the Crystallography Open Database", "before_relaxation": {"space_group": "I23", "cell": {"a": 10.104}, "sites": [["Bi", "24f", 0.0159, 0.1757, 0.3173], ["Si", "2a", 0, 0, 0], ["O", "8c", 0.1965, 0.1965, 0.1965], ["O", "8c", 0.406, 0.406, 0.406], ["O", "24f", 0.0147, 0.3655, 0.7528]]}}, "values": {"volume_Å3_per_atom": 16.78, "density_g_per_cm3": 8.56, "formation_energy_eV_per_atom": -1.358, "band_gap_eV": 4.05, "least_direct_gap_eV": 4.3, "magnetic_order": "none"}, "measured": ["Measured at an unlisted temperature: a = 10.104 Å (Appl. Phys. A 74, S1016, 2002; COD 1533225). The relaxed volume is 7.4% larger. In the measured cell, the relaxed fractional coordinates put every atom within 0.11 Å of its measured place."], "notes_on_the_results": {"notes": ["Relaxed Bi₁₂SiO₂₀: space group I23, 33 atoms in the primitive cell, 16.78 Å³ per atom, 8.56 g/cm³", "Neighbours: Bi has 5 O (3 at 2.07 to 2.23 and 2 at 2.67 to 2.73 Å) [BiO₃ trigonal pyramid; 1 more O at 3.22 Å]. Si has 4 O at 1.66 Å [SiO₄ tetrahedron]. O1 has 3 Bi at 2.23 Å. O2 has 1 Si at 1.66 Å and 3 Bi at 2.73 Å. O3 has 3 Bi (1 at 2.07, 1 at 2.22 and 1 at 2.67 Å, the nearest two 123° apart). The shortest Bi–Bi distance is 3.70 Å and Bi–Si 3.76 Å.", "Formation energy: −1.358 eV per atom, from rhombohedral Bi (space group R-3m), Si (space group Fd-3m) and O₂ molecules.", "Magnetism: no moments.", "r²SCAN had relaxed the crystal to 15.83 Å³ per atom.", "Band gap (B3LYP): 4.05 eV, indirect, from Γ to a point near k = (0.8, 0, 0). The least direct gap is 4.30 eV, at a point near k = (0.53, 0, 0). Spin–orbit coupling, which is left out, may narrow this gap. In our tests on 266 insulators with bismuth, pooled over methods from PBE and r²SCAN to hybrids and G₀W₀, it took 0.45 eV off the gap in the median, and up to 1.7. On this structure r²SCAN's gap is 2.91 eV, and its least direct gap is 3.15 eV. Here k is in the reciprocal axes of the conventional cell."]}, "run_times": {"this_calculation": ["The learned potential PET-MAD, first guess at the structure, which DFT may not use (33 atoms): 16 s on 4 vCPUs (AMD EPYC).", "r²SCAN single point, 2 runs (33 atoms, 3×3×3 k-mesh): 18 s and 86 s (spin-polarised) on 4 vCPUs.", "r²SCAN single point (33 atoms, 5×5×5 k-mesh): 9 s on 16 vCPUs (AMD EPYC).", "r²SCAN relaxation, 2 runs (33 atoms): 25 s (5×5×5 k-mesh, 2 steps) and 33 s (3×3×3 k-mesh, 8 steps) on 16 vCPUs (AMD EPYC).", "B3LYP relaxation (33 atoms, 3×3×3 k-mesh, 8 steps): 10 min on 16 vCPUs (AMD EPYC).", "r²SCAN single point with band energies, 3 runs (33 atoms, 3×3×3 k-mesh): from 27 s (bands at 33 k-points) to 51 s (bands at 19 k-points) on 16 vCPUs, summing to 1.8 min.", "B3LYP single point with band energies (33 atoms, 3×3×3 k-mesh, bands at 2 k-points): 4.5 min on 16 vCPUs (Intel Xeon).", "Together these used 4.9 vCPU-hours."]}}